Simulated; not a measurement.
{"formula": "C14H8AuFeN7", "space_group": "C2/m", "property": "effective masses", "method": {"name": "r²SCAN+rVV10 without spin–orbit coupling or phonons, as the bare bands' conductivity masses, averaged over each edge's carriers at 300 K", "program": "The DFT code and BoltzTraP2 26.3.1"}, "notes": ["A carrier's mass is the harmonic mean over directions.", "The distance to the next band is the least at one k-point, among the states within 0.1 eV of the edge.", "A density-of-states mass gives the effective density of states at 300 K, and can lie under the conductivity mass where a band isn't parabolic.", "Spin–orbit coupling on its heavy atoms can change the masses markedly.", "Coordinates of k are in the reciprocal axes of the conventional cell.", "The remaining notes are on the crystal's structure and ground state.", "The gap in r²SCAN+rVV10 is typically 20 to 30% too narrow, by our tests."], "caution": "Some of these results are doubtful; see the notes after them.", "values": {"electron_mass_mₑ": 7.6, "electron_masses_by_direction_mₑ": {"at 6° from a": 4.8, "along b": 7.7, "at 6° from the normal to the ab plane": 18}, "electron_density_of_states_mass_mₑ": 8.2, "effective_density_of_conduction_states_at_300_K_per_cm3": 5.9e+20, "conduction_bottom_at": "zone-boundary point k = (0, 1, 0)", "distance_to_the_next_conduction_band_eV": 0.02, "hole_mass_mₑ": 3.5, "hole_masses_by_direction_mₑ": {"along c": 1.7, "normal to the bc plane": 6.5, "along b": 8.6}, "hole_density_of_states_mass_mₑ": 3.1, "effective_density_of_valence_states_at_300_K_per_cm3": 1.4e+20, "valence_top_at": "Γ", "distance_to_the_next_valence_band_eV": 0.05}, "structure": {"cell": {"a": 11.238, "b": 15.065, "c": 9.977, "beta": 124.3}, "sites": [["Fe", "4i", 0.2115, 0, 0.141], ["Au", "4i", 0.1813, 0, 0.6216], ["C", "4i", 0.188, 0, 0.4293], ["C", "4i", 0.1972, 0, 0.828], ["C", "8j", 0.0158, 0.3818, 0.6832], ["C", "8j", 0.0203, 0.223, 0.6859], ["C", "8j", 0.0576, 0.3017, 0.3631], ["C", "8j", 0.1116, 0.1762, 0.0759], ["C", "8j", 0.1692, 0.228, 0.7801], ["C", "8j", 0.235, 0.3108, 0.8228], ["N", "4g", 0, 0.2327, 0], ["N", "4i", 0.2046, 0, 0.3244], ["N", "4i", 0.2127, 0, 0.9533], ["N", "8j", 0.0711, 0.0905, 0.0484], ["N", "8j", 0.1592, 0.3885, 0.7745], ["H", "8j", 0.0331, 0.1589, 0.3471], ["H", "8j", 0.0445, 0.4429, 0.3551], ["H", "8j", 0.1742, 0.303, 0.4356], ["H", "8j", 0.2368, 0.1694, 0.8244]], "relaxed_in": "r²SCAN+rVV10", "starting_structure": "a measured one from the Crystallography Open Database"}, "ground_state": {"method": "r²SCAN+rVV10", "program": "dft", "energy_above_hull_meV_per_atom": 211, "magnetic_order": "none"}, "notes_on_the_results": {"notes": ["The remaining notes are on the crystal's structure and ground state.", "Its volume ends 6% smaller than in the measured structure from which it began. The calculation leaves out thermal and zero-point expansion."], "on_the_method": {"known_error": "We have no test on bands as narrow as its electrons' and holes', whose masses depend strongly on the functional, and whose real carriers often hop as small polarons."}}, "run_times": {"this_property": ["r²SCAN+rVV10 single point with band energies, 6 runs (62 atoms, 16 k-points): from 10 s (bands at 1 k-point) to 2.3 min (bands at 320 k-points) on 16 vCPUs (AMD EPYC), summing to 7.5 min.", "BoltzTraP2, band interpolation and Boltzmann transport (62 atoms, 11 bands, 436 irreducible k-points): 5 s on 4 vCPUs (AMD EPYC).", "Together these used 2.0 vCPU-hours."]}}